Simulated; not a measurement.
{"series": "Reduction of Cu(II) with n × glycinate, at a net charge of +2 − n, to Cu(I), with no proton", "what_changes": "the number of ligands, n", "about": "These values are gathered from the members' own records, and the series may have further members that aren't given here. A pair of members is compared in the methods that have both. The methods disagree on it if two put it in opposite orders, each by more than any stated margin, and it's otherwise too close to tell if one is within that margin. Signs are counted likewise. A percentage is null where the mean size is within the margin. Agreement between methods doesn't show that they're right.", "quantities": [{"quantity": "standard potential against the hydrogen electrode, in V, with 12 outer waters", "methods_and_checks": ["Single points in def2-TZVPD and SMD water, with any CCSD(T) in a local approximation (DLPNO) and near its basis limit, on B3LYP-D4's structures and vibrations of the lowest forms that a learned potential proposed, at 25 °C. Any CCSD(T) has ωB97M-V's outer waters. All methods share their arrangements, which scatter by about 6 kJ/mol a solute, so small differences between members may be chance. Against 76 potentials that were measured, or follow from measured constants, ωB97M-V's values with 12 outer waters were 0.20 V off on average (34% of their mean size), with a mean error of +0.12. The other methods' average misses were: PBE0-D3(BJ) 0.19, r²SCAN-D4 0.31, CCSD(T) 0.08 (on 12). Between like-charged cases that differ only in the ion or the ligand, the 104 changes were off by 35% of their measured mean size, and 96% of the 83 of 0.2 V or more had the right sign. Within one oxidation state, the 46 changes were off by 14% of their measured mean size, and 100% of the 35 of 0.2 V or more had the right sign. The check of ωB97M-V, whose marks were 0.3 V, 50% and 85%, was passed."], "members": [{"member": "n = 1", "note": "[Cu(C₂H₄NO₂)(H₂O)₄]⁺ + e⁻ ⇌ [Cu(C₂H₄NO₂)(H₂O)] + 3 H₂O.", "ωB97M-V": -0.09, "PBE0-D3(BJ)": 0.11, "r²SCAN-D4": -0.2}, {"member": "n = 2", "note": "[Cu(C₂H₄NO₂)₂(H₂O)₂] + e⁻ ⇌ [Cu(C₂H₄NO₂)₂]⁻ + 2 H₂O.", "ωB97M-V": -0.34, "PBE0-D3(BJ)": -0.24, "r²SCAN-D4": -0.45}], "agreement": {"margin": 0.05, "all methods": {"on_each_member's_sign": {"agree": 1, "disagree": 1}, "on_each_pair's_order": {"agree": 1, "disagree": 0}}, "PBE0-D3(BJ) against ωB97M-V": {"on_each_member's_sign": {"agree": 1, "disagree": 1}, "on_each_pair's_order": {"agree": 1, "disagree": 0}, "mean_difference": 0.15, "mean_absolute_difference_as_percent_of_the_mean_size": 69.8, "mean_absolute_difference_in_changes_between_members_as_percent_of_their_mean_size": 40.0}, "r²SCAN-D4 against ωB97M-V": {"on_each_member's_sign": {"agree": 2, "disagree": 0}, "on_each_pair's_order": {"agree": 1, "disagree": 0}, "mean_difference": -0.11, "mean_absolute_difference_as_percent_of_the_mean_size": 51.2, "mean_absolute_difference_in_changes_between_members_as_percent_of_their_mean_size": 0.0}}}, {"quantity": "standard potential against the hydrogen electrode, in V, with no outer waters", "methods_and_checks": ["Single points in def2-TZVPD and SMD water, with any CCSD(T) in a local approximation (DLPNO) and near its basis limit, on B3LYP-D4's structures and vibrations of the lowest forms that a learned potential proposed, at 25 °C. Each species' form was chosen by ωB97M-V, allowing for outer waters, and so needn't be its lowest without them, or in another method. Against 76 potentials that were measured, or follow from measured constants, ωB97M-V's values with no outer waters were 0.47 V off on average (83% of their mean size), with a mean error of +0.43. The other methods' average misses were: PBE0-D3(BJ) 0.36, r²SCAN-D4 0.27, LC-ωPBE-D3(BJ) 0.44, CCSD(T) 0.29 (on 12). Between like-charged cases that differ only in the ion or the ligand, the 104 changes were off by 29% of their measured mean size, and 99% of the 83 of 0.2 V or more had the right sign. Within one oxidation state, the 46 changes were off by 18% of their measured mean size, and 100% of the 35 of 0.2 V or more had the right sign. The check of ωB97M-V, whose marks were 0.3 V, 50% and 85%, was missed."], "members": [{"member": "n = 1", "note": "[Cu(C₂H₄NO₂)(H₂O)₄]⁺ + e⁻ ⇌ [Cu(C₂H₄NO₂)(H₂O)] + 3 H₂O.", "ωB97M-V": 0.34, "PBE0-D3(BJ)": 0.15, "r²SCAN-D4": -0.09, "LC-ωPBE-D3(BJ)": 0.39}, {"member": "n = 2", "note": "[Cu(C₂H₄NO₂)₂(H₂O)] + e⁻ ⇌ [Cu(C₂H₄NO₂)₂]⁻ + H₂O.", "ωB97M-V": -0.22, "PBE0-D3(BJ)": -0.46, "r²SCAN-D4": -0.63, "LC-ωPBE-D3(BJ)": -0.28}], "agreement": {"margin": 0.05, "all methods": {"on_each_member's_sign": {"agree": 1, "disagree": 1}, "on_each_pair's_order": {"agree": 1, "disagree": 0}}, "PBE0-D3(BJ) against ωB97M-V": {"on_each_member's_sign": {"agree": 2, "disagree": 0}, "on_each_pair's_order": {"agree": 1, "disagree": 0}, "mean_difference": -0.215, "mean_absolute_difference_as_percent_of_the_mean_size": 76.8, "mean_absolute_difference_in_changes_between_members_as_percent_of_their_mean_size": 8.9}, "r²SCAN-D4 against ωB97M-V": {"on_each_member's_sign": {"agree": 1, "disagree": 1}, "on_each_pair's_order": {"agree": 1, "disagree": 0}, "mean_difference": -0.42, "mean_absolute_difference_as_percent_of_the_mean_size": 150.0, "mean_absolute_difference_in_changes_between_members_as_percent_of_their_mean_size": 3.6}, "LC-ωPBE-D3(BJ) against ωB97M-V": {"on_each_member's_sign": {"agree": 2, "disagree": 0}, "on_each_pair's_order": {"agree": 1, "disagree": 0}, "mean_difference": -0.005, "mean_absolute_difference_as_percent_of_the_mean_size": 19.6, "mean_absolute_difference_in_changes_between_members_as_percent_of_their_mean_size": 19.6}}}]}